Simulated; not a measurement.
{"formula": "GaAm2SbO7", "space_group": "Imma", "property": "relaxed structure and formation energy", "method": {"name": "r²SCAN", "program": "dft", "known_error": "On compounds of Pa to Cm in our tests, with or without rVV10, it missed over 50 measured formation enthalpies by 0.07 to 0.08 eV per atom and 147 volumes by 2.2% on average."}, "notes": ["DFT took every step of the relaxation. No distortion of lower symmetry was looked for, except any that an order of spins or orbitals brings, so the crystal may be unstable against one.", "The values with spin–orbit coupling rest on a further run, with no atom moved and the spins started along c. All the others leave it out. With Pa to Cm we haven't tested the coupling's effect on the formation energy against measurement, and it can differ much between functionals and between programs.", "The hull is built from a list of measured and predicted phases of these elements, in the same method. Most of those were relaxed by a learned potential and then loosely by DFT, which in a few left the potential's cell as it was.", "In our tests the cohesive energies of Th to Cm missed by up to 1 eV per atom.", "The density takes Am's mass number as 243.", "A label such as Am1 counts that element's sites, in the structure's order.", "Our list of phases has no other structure of this formula, so none was compared.", "Nearly all the compounds of Am from which the hull is built are copies of like elements' compounds, so a missing competing phase is likelier than usual.", "A partly filled 5f shell has several states in r²SCAN, and a calculation can end in one that is up to 0.1 eV per atom above the lowest, with another gap and another ranking of the magnetic orders. In our tests against measurement, r²SCAN bound trivalent americium too weakly, by about 0.8 eV for each Am atom, and tetravalent by 0.4. So it can make americium divalent where it really isn't.", "The moments on americium are the spins alone, without the orbital moment. In trivalent americium, the usual kind, the orbital moment cancels the spin, so americium may really have no moment.", "Americium has no stable isotope, so this crystal is radioactive.", "Its two gaps alone don't show whether spin–orbit coupling has inverted the bands.", "r²SCAN can choose the wrong magnetic order, or give one to a crystal that really has none."], "structure": {"cell": {"a": 7.273, "b": 7.407, "c": 10.357}, "sites": [["Ga", "4c", 0.25, 0.25, 0.25], ["Am", "4a", 0, 0, 0], ["Am", "4d", 0.25, 0.25, 0.75], ["Sb", "4b", 0, 0, 0.5], ["O", "4e", 0, 0.25, 0.169], ["O", "4e", 0, 0.25, 0.5765], ["O", "4e", 0, 0.25, 0.8739], ["O", "16j", 0.201, 0.0435, 0.3751]], "relaxed_in": "r²SCAN", "before_relaxation": {"source": "a guess, made by putting other elements into another crystal's structure, with its cell estimated from like compounds, by learned potentials and a fit to DFT's volumes", "space_group": "Imma", "cell": {"a": 7.284, "b": 7.391, "c": 10.372}, "sites": [["Ga", "4c", 0.25, 0.25, 0.25], ["Am", "4a", 0, 0, 0], ["Am", "4d", 0.25, 0.25, 0.75], ["Sb", "4b", 0, 0, 0.5], ["O", "4e", 0, 0.25, 0.1682], ["O", "4e", 0, 0.25, 0.579], ["O", "4e", 0, 0.25, 0.8744], ["O", "16j", 0.203, 0.0394, 0.3747]]}}, "values": {"formation_energy_eV_per_atom": -2.529, "energy_above_hull_meV_per_atom": 0, "cohesive_energy_eV_per_atom": 5.24, "band_gap_eV": 0.26, "gap_is_direct": false, "least_direct_gap_eV": 0.3, "density_g_per_cm3": 9.4, "volume_Å3_per_atom": 12.68, "magnetic_order": "ferromagnetic", "kind_of_order_is_decided_in_this_method": true, "net_moment_μB_per_formula_unit": 12.0, "formation_energy_with_spin_orbit_eV_per_atom": -2.547, "band_gap_with_spin_orbit_eV": 0.21, "dimensions_of_bonding": 3, "is_polar": false, "nearest_neighbours_Å": {"Sb–O": 1.98, "Ga–O": 2.0, "Am–O": 2.23}, "neighbours": {"Ga": "6 O (2 at 2.00 and 4 at 2.04 Å) [GaO₆ octahedron, angles 83 to 97°]", "Am1 and Am2": "8 O (2 at 2.23 to 2.27 and 6 at 2.55 to 2.56 Å, the nearest two 180° apart)", "Sb": "6 O (4 at 1.98 and 2 at 2.01 Å) [SbO₆ octahedron, angles 84 to 96°]", "O1": "2 Ga at 2.00 Å (130° apart) and 2 Am at 2.55 Å", "O2": "2 Sb at 2.01 Å (134° apart) and 2 Am at 2.56 Å", "O3": "4 Am (2 at 2.23 and 2 at 2.27 Å)", "O4": "1 Sb at 1.98 Å, 1 Ga at 2.04 Å (Sb–O–Ga 132°) and 2 Am at 2.55 and 2.56 Å"}, "shortest_distances_of_other_pairs_Å": {"Ga–Ga": 3.64, "Am–Am": 3.64, "Am–Sb": 3.64, "Ga–Am": 3.67, "Ga–Sb": 3.67, "Sb–Sb": 3.7}, "lowest_mixture_of_other_formulas": [{"formula": "AmSbO4", "space_group": "P2_1/c", "share_of_atoms": 0.436, "formation_energy_eV_per_atom": -2.351, "structure_is_by_analogy": true}, {"formula": "Ga5Am3O12", "space_group": "Ia-3d", "share_of_atoms": 0.364, "formation_energy_eV_per_atom": -2.564, "structure_is_by_analogy": true}, {"formula": "Am3SbO7", "space_group": "Cmcm", "share_of_atoms": 0.2, "formation_energy_eV_per_atom": -2.808, "structure_is_by_analogy": true}], "energy_above_that_mixture_meV_per_atom": -10}, "notes_on_the_results": {"notes": ["Through its 6 O, Ga shares edges with 6 Am, and corners with 2 Ga (Ga–O–Ga 130°) and 4 Sb. Through its 8 O, Am1 shares edges with 4 Ga, 6 Am and 2 Sb. Through its 8 O, Am2 shares edges with 2 Ga, 6 Am and 4 Sb. Through its 6 O, Sb shares edges with 6 Am, and corners with 4 Ga and 2 Sb (Sb–O–Sb 134°).", "The formation energy is relative to α-Ga, distorted double hcp Am (antiferromagnetic in r²SCAN, unlike the real metal), rhombohedral Sb and O₂ molecules.", "The relaxed crystal is itself among the listed phases, one built by analogy with a form of Gd₂GaSbO₇.", "The band gap is indirect, from a point near k = (0.2, 0, 0) to the zone-boundary point k = (0.5, 0, 0.5). Both edges of the gap belong to the majority spin. The least direct gap within one spin lies at the zone-boundary point k = (0.5, 0, 0.5). r²SCAN puts the filled 5f levels of americium too high and the empty ones too low, so the real gap may be much wider than r²SCAN's, as it was by 1.5 to 2 eV in our tests of three dioxides. Here k is in the reciprocal axes of the conventional cell."]}, "run_times": {"relaxation_and_ground_state": ["r²SCAN single point, 5 runs (22 atoms, spin-polarised): from 44 s (48 k-points, light settings) to 1.7 min (4×4×4 k-mesh, light settings) on 4 vCPUs (Intel Xeon), summing to 6.2 min.", "r²SCAN single point, 14 runs (spin-polarised): from 23 s (22 atoms, 48 k-points, light settings) to 4.0 min (44 atoms, 96 k-points) on 16 vCPUs (Intel Xeon), summing to 19 min.", "r²SCAN relaxation (22 atoms, 4×4×4 k-mesh, spin-polarised, 8 steps): 2.2 min on 16 vCPUs (Intel Xeon).", "r²SCAN single point with band energies, 4 runs (22 atoms, spin-polarised): from 39 s (48 k-points, bands at 12 k-points) to 2.4 min (192 k-points, bands at 96 k-points) on 16 vCPUs, summing to 6.0 min.", "r²SCAN+SOC single point with band energies, 2 runs (22 atoms, 48 k-points): 3.9 min (bands at 12 k-points) and 14 min (with a search for the band edges over many further k-points) on 16 vCPUs (Intel Xeon).", "Together these used 12 vCPU-hours."]}}